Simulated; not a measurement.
{"formula": "YScS", "space_group": "P3m1", "property": "magnetic ground state among collinear orders", "method": {"name": "r²SCAN", "program": "dft", "known_error": "On metals with no moment on V to Ni or in an f shell in our tests, it told rightly whether a magnet has a net moment or is an antiferromagnet in 4 of 7, gave moments to 7 of 18 that have no magnetic order, and made weak magnets' moments several times too large. Its competing phases and elements may have used any of our builds. Put on one zero, their energies agreed within 0.13 meV per atom in nine of ten, but about one magnetic run in fifty ended in another state."}, "notes": ["The moments are spins alone, and a site's is that within a sphere whose radius is about 0.4 of its atom's shortest bond.", "r²SCAN can give a metal moments that are too large, or that the real one lacks, and can choose the wrong order."], "caution": "Some of these results are doubtful; see the notes after them.", "values": {"magnetic_order": "antiferromagnetic", "kind_of_order_is_decided_in_this_method": true, "net_moment_μB_per_formula_unit": 0.0, "site_moments_μB": {"Y": [0.19, -0.19], "Sc": [0.3, -0.3]}, "list_of_orders": [{"order": "the ground state's order (spins opposed in none of the Sc–Y pairs at 3.51 Å, all at 3.86 Å and all at 5.32 Å)", "energy_meV_per_magnetic_atom": -8.8}, {"order": "parallel spins on Sc with Y opposed (0.1 μB on Y and 0.2 μB on Sc)", "energy_meV_per_magnetic_atom": 0}, {"order": "no moments", "energy_meV_per_magnetic_atom": 25}]}, "structure": {"cell": {"a": 3.663, "c": 6.042}, "sites": [["Y", "1a", 0, 0, 0], ["Sc", "1b", "1/3", "2/3", 0.4606], ["S", "1c", "2/3", "1/3", 0.7097]], "relaxed_in": "r²SCAN", "starting_structure": "a calculated one from the Alexandria database"}, "ground_state": {"method": "r²SCAN", "program": "dft", "energy_above_hull_meV_per_atom": 79}, "notes_on_the_results": {"notes": ["By their coarse meshes of k-points, the list's energies can be several meV off.", "Spins are parallel out to 3.66 Å, and opposed in all of the Sc–Y pairs at 3.89 Å and in none at 5.06 Å. The spins form (001) layers 2.8 to 3.3 Å apart, two up and two down. The pairs that S bridges at over 140° are Sc–S–Y at 5.34 Å (176°), all opposed.", "This is the lowest state found from five collinear starts. The list's distances and energies, per Y or Sc atom, are from rougher runs with fewer k-points, on the structure relaxed from parallel spins. With the two compared states relaxed and with the full k-points, this state lies 9.6 meV per Y or Sc atom below the state whose large Sc spins are parallel."]}}